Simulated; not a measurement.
{"formula": "ZrRu4Al3", "space_group": "P4/mmm", "property": "electric field gradients and quadrupole couplings", "method": {"name": "r²SCAN", "program": "dft", "known_error": "In our tests on 74 crystals, 83 quadrupole couplings of various elements lay typically 10% from the measured ones, and within 25% four times in five, though small ones can be far off."}, "notes": ["The gradients are for atoms at rest. Vzz is the tensor's principal value of largest size. A coupling is the size of eQVzz/h, for the isotope's tabulated quadrupole moment Q (Stone, IAEA, INDC(NDS)-0833, 2021). A site's number counts its element's sites in the structure's order."], "caution": "Some of these results are doubtful; see the notes after them.", "structure": {"cell": {"a": 4.322, "c": 6.128}, "sites": [["Zr", "1a", 0, 0, 0], ["Ru", "4i", 0, 0.5, 0.263], ["Al", "1b", 0, 0, 0.5], ["Al", "1c", 0.5, 0.5, 0], ["Al", "1d", 0.5, 0.5, 0.5]], "relaxed_in": "r²SCAN", "starting_structure": "a calculated one from the Alexandria database"}, "values": {"sites": {"Zr": {"Vzz_1e21_V_per_m2": 1.04, "asymmetry": 0.0, "isotope": "91Zr", "quadrupole_coupling_size_MHz": 4.41, "highest_NQR_line_MHz": 1.32}, "Ru": {"Vzz_1e21_V_per_m2": -0.75, "asymmetry": 0.57, "isotope": "101Ru", "quadrupole_coupling_size_MHz": 8.35, "highest_NQR_line_MHz": 2.37}, "Al1": {"Vzz_1e21_V_per_m2": -0.49, "asymmetry": 0.0, "Vzz_axis": "along c", "isotope": "27Al", "quadrupole_coupling_size_MHz": 1.74, "highest_NQR_line_MHz": 0.523}, "Al2": {"Vzz_1e21_V_per_m2": 1.01, "asymmetry": 0.0, "Vzz_axis": "along c", "isotope": "27Al", "quadrupole_coupling_size_MHz": 3.6, "highest_NQR_line_MHz": 1.08}, "Al3": {"Vzz_1e21_V_per_m2": 0.37, "asymmetry": 0.0, "Vzz_axis": "along c", "isotope": "27Al", "quadrupole_coupling_size_MHz": 1.3, "highest_NQR_line_MHz": 0.389}}}, "ground_state": {"method": "r²SCAN", "program": "dft", "energy_above_hull_meV_per_atom": 0, "magnetic_order": "none"}, "notes_on_the_results": {"notes": ["By Löwdin's projections, Al1's p orbital along the axis of Vzz holds 0.74 electrons, and the two across it 0.70 each on average; Al2's p orbital along the axis of Vzz holds 0.70 electrons, and the two across it 0.78 each on average; Al3's p orbital along the axis of Vzz holds 0.72 electrons, and the two across it 0.75 each on average. These counts move charge from anions to cations, so they compare only between sites with like neighbours, and to about 0.03 electron. In our tests an imbalance of under 0.2 electron followed the gradient poorly.", "At Zr and Ru, a coarser mesh of k-points may change the gradient by up to a quarter, or by 0.04 × 10²¹ V/m² where it is small."]}, "run_times": {"this_property": ["r²SCAN single point with electric field gradients (8 atoms, 3,528 k-points): 10 s on 16 vCPUs (AMD EPYC).", "r²SCAN single point with electric field gradients (8 atoms, 1,694 k-points): 23 s on 4 vCPUs (AMD EPYC).", "r²SCAN single point (8 atoms, 768 k-points): 14 s on 4 vCPUs (AMD EPYC).", "Together these used 5.1 vCPU-minutes."]}}